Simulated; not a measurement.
{"formula": "CoRu5Ir6", "space_group": "Immm", "property": "plasma frequency and Fermi velocity", "method": {"name": "r²SCAN", "program": "The DFT code and BoltzTraP2 26.3.1", "known_error": "In our tests on 28 metals, its plasma frequencies missed the measured ones by 13% in the median and were mostly too high, most of all in the magnets Fe and FeSn, at 1.7 and 2.6 times the measured."}, "notes": ["The sums over the Fermi surface are at 300 K, without spin–orbit coupling. The plasma frequency is Drude's, unscreened. All electrons are taken to have one mean free path λ, which isn't calculated. Correlations that make electrons heavier are left out.", "These are the figures of the magnetic order that is given, and can change much with that order.", "The remaining notes are on the crystal's structure and ground state.", "r²SCAN puts the magnetic metals Cr, Fe and Co too low in energy beside many of their compounds, so one that has been made can seem unstable, most of all where that element is among its competing phases.", "r²SCAN can give a metal moments that are too large, or that the real one lacks, and can choose the wrong order."], "caution": "Some of these results are doubtful; see the notes after them.", "structure": {"cell": {"a": 3.793, "b": 7.605, "c": 11.389}, "sites": [["Co", "2a", 0, 0, 0], ["Ru", "2d", 0.5, 0, 0.5], ["Ru", "4i", 0, 0, 0.3305], ["Ru", "4j", 0.5, 0, 0.1669], ["Ir", "4h", 0, 0.2501, 0.5], ["Ir", "8l", 0, 0.2498, 0.1663]], "relaxed_in": "r²SCAN", "starting_structure": "a calculated one from the Alexandria database"}, "values": {"plasma_frequency_eV": 4.88, "rms_fermi_velocity_1e5_m_per_s": 3.8, "resistivity_times_mean_free_path_1e-16_ohm_m2": 8.63, "lowest_plasma_frequency_eV": 4.5, "highest_plasma_frequency_eV": 5.2, "resistivity_times_mean_free_path_along_best_axis_1e-16_ohm_m2": 7.77, "resistivity_times_mean_free_path_along_worst_axis_1e-16_ohm_m2": 10.0}, "ground_state": {"method": "r²SCAN", "program": "dft", "energy_above_hull_meV_per_atom": 40, "magnetic_order": "antiferromagnetic"}, "notes_on_the_results": {"notes": ["The plasma frequency is 5.20 eV along b, 4.91 along a and 4.50 along c, with a root mean square of 4.88. On their own k-mesh, these sums have 0.86 states per eV and atom at the Fermi level.", "The resistivity times λ is 7.77 × 10⁻¹⁶ Ω m² along b, 8.36 along a and 10.0 along c, with a harmonic mean of 8.63.", "A check of the slopes at some points suggests that the interpolation makes the plasma frequency about 6% too low."]}, "run_times": {"this_property": ["r²SCAN single point with band energies, 112 runs (24 atoms, 270 k-points, spin-polarised): from 62 s (bands at 186 k-points) to 8.2 min (bands at 238 k-points) on 16 vCPUs, summing to 5.4 h.", "BoltzTraP2, band interpolation and Boltzmann transport, 5 runs (24 atoms, 50 bands): from 5 s (50 irreducible k-points) to 25 s (1,944 irreducible k-points) on 4 vCPUs (AMD EPYC), summing to 58 s.", "BoltzTraP2, band interpolation and Boltzmann transport, 2 runs (24 atoms, 50 bands): 2.0 min (5,229 irreducible k-points) and 16 min (14,496 irreducible k-points) on 32 vCPUs.", "Together these used 96 vCPU-hours."]}}